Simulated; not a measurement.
{"formula": "C3H10NBr", "space_group": "P2_1/m", "property": "spin–orbit splittings at the band edges", "method": {"name": "r²SCAN with spin–orbit coupling", "program": "dft", "known_error": "In our tests on 11 semiconductors with no atom heavier than tellurium, r²SCAN's split-off energies were typically 5% under the measured ones (in Carrier and Wei, arXiv:cond-mat/0403409), while its gaps are usually too narrow, and its spin splittings have had only one test against measurement (Sakano et al., arXiv:1205.3005)."}, "notes": ["The bands, and so the gap, were made self-consistent with spin–orbit coupling, with no atom moved.", "The crystal has an inversion, which with time reversal keeps every level twofold, so no band's spins are split.", "Coordinates of k are in the reciprocal axes of the conventional cell.", "The remaining notes are on the crystal's structure and ground state.", "In a crystal of molecules, the gap in r²SCAN+rVV10 was typically 35 to 45% narrower than by G₀W₀ in our tests."], "values": {"r²SCAN_gap_without_the_coupling_eV": 5.65, "r²SCAN_gap_with_the_coupling_eV": 5.54, "valence_top_at": "zone-boundary point k = (0, 0, 0.5)", "conduction_bottom_at": "near k = (0.21, 0, −0.22)", "valence_spin_splitting_meV": 0, "valence_spin_splitting_coefficient_α_eV_Å": 0, "conduction_spin_splitting_meV": 0, "conduction_spin_splitting_coefficient_α_eV_Å": 0}, "structure": {"cell": {"a": 5.294, "b": 7.839, "c": 6.666, "beta": 104.61}, "sites": [["C", "2e", 0.2271, 0.25, 0.1276], ["C", "4f", 0.098, 0.5937, 0.7409], ["H", "2e", 0.0972, 0.25, -0.0277], ["H", "2e", 0.1968, 0.25, 0.4268], ["H", "4f", 0.0301, 0.5171, 0.2818], ["H", "4f", 0.2116, 0.5976, 0.6258], ["H", "4f", 0.2275, 0.5933, 0.8966], ["H", "4f", 0.3476, 0.1358, 0.1525], ["N", "2e", 0.0654, 0.25, 0.28], ["Br", "2e", 0.5418, 0.25, 0.6984]], "relaxed_in": "r²SCAN+rVV10", "starting_structure": "a measured one from the Crystallography Open Database"}, "ground_state": {"method": "r²SCAN+rVV10", "program": "dft", "energy_above_hull_meV_per_atom": 94, "magnetic_order": "none"}, "notes_on_the_results": {"notes": ["Without the coupling, neither edge is a threefold level that lies clear of the other bands, so no split-off energy is given."]}, "run_times": {"this_property": ["r²SCAN single point (30 atoms, 36 k-points): 9 s on 4 vCPUs (AMD EPYC).", "r²SCAN single point (30 atoms, 144 k-points): 7 s on 16 vCPUs (AMD EPYC).", "r²SCAN single point with band energies, 2 runs (30 atoms, 36 k-points): 5 s (bands at 23 k-points) and 7 s (bands at 109 k-points) on 16 vCPUs (AMD EPYC).", "r²SCAN+SOC single point with band energies (30 atoms, 36 k-points, with a search for the band edges over many further k-points): 9 s on 16 vCPUs (AMD EPYC).", "Together these used 8.1 vCPU-minutes."]}}